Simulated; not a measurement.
{"title": "Electromigration barriers: the Si adatom on LaSi2(101)", "crystal": {"formula": "LaSi2", "structure": "ThSi2 type", "space group": "I4_1/amd (141)", "r²SCAN conventional cell's edges in Å, and its angles": [4.376, 4.376, 13.696, 90.0, 90.0, 90.0]}, "face": "A bare cut whose top atoms have shifted to the lowest form that was found within its own cell. The learned potentials PET-MAD and PET-OMat searched each of this plane's 6 cuts for such forms, and DFT relaxed their lowest few. Such a form can have a whole layer shifted, or atoms exchanged. Another cut was the lowest before that search, but in deeper slabs this form lies 0.20 J/m² (about 20% of the plane's surface energy) under it in r²SCAN. The lower one is richer in Si, so their order is that for a stoichiometric bulk's chemical potentials at 300 °C, and can reverse in a bulk that is short of Si. There was no search for a wider reconstruction. It has Si outermost. Those cuts are all between whole layers. A face with only part of its top layer wasn't among them, and can be lower.", "method": "Plane-wave PAW DFT, in a periodic slab of 85 atoms, 10.2 Å thick, with its lowest layers held, about 15 Å of vacuum and a dipole correction, at the perfect crystal's lattice at 0 K, with no spin–orbit coupling or zero-point energy. The learned potential PET-MAD proposed the starting structures, and gives none of the values. Structures and vibrations are r²SCAN's, without spin, with 0.25 eV of Gaussian smearing and k-points about 0.24 Å⁻¹ apart. Energies are single points on an interpolated mesh that is twice as fine, extrapolated from 0.15 eV of smearing to none, each with a search for lower electronic and magnetic states at 0.24 Å⁻¹. PBEsol and RPBE take those structures, scaled to their own volumes of the crystal. The smooth cutoff's middle is 360 eV in r²SCAN and 360 eV in the others. The vibrations of the saddle of hop 1, the saddle of hop 7 and the saddle of hop 10 were run separately, in 15 minutes on an H100, and aren't among its listed runs.", "lab_check": "This method missed its lab check. The main method differed from 11 measured barriers of a metal's own adatom, on faces of Al, Cu, Ir, Rh and W, by 22% on average (9 too high), and gave no value for 1 more. Our limit for passing is 20%. Vacancies, formation energies and compounds' faces are unchecked.", "our_tests": "In r²SCAN, on pure metals, larger slabs moved 47 defects' easiest barriers on average by 5% of their mean size (0.29 eV at most, and 8 by over 10%), their formation energies by 10% (0.22 eV, and 22), and 39 activation energies by 4% (0.28 eV, and 7). Denser k-points moved barriers and activation energies by under 1% on average, and δD's prefactor by up to twofold. Compounds' faces weren't tested so. A search can miss a lower form or route. ", "about": "As this defect travels it carries 1 Si atom with it. A migration barrier is the highest saddle of the lowest route found on which the defect advances without end, over the lowest form that has the same atoms, which needn't lie on that route. How much it carries depends on its number too, so the activation energy adds its formation energy, with atoms taken from or given to the bulk. That is an effective energy at 300 °C, with the chemical potentials that the bulk's single defects set at the exact composition. δD is its number per area in equilibrium, with its vibrations' entropy, times its diffusion coefficient and an atom's volume, on a terrace with no steps or thermal expansion. Neither δD nor the activation energy is given where it forms for under 0.15 eV in this slab, since a face with so cheap a defect wouldn't stay in this form. Rates are from classical harmonic transition-state theory, with the forms in equilibrium with each other, and are poor for barriers under about 0.15 eV. All methods use r²SCAN's vibrations of all the free atoms, in which any mode under 0.7 THz counts as that, but for a saddle's unstable one. Diffusion is that of a walk on the listed hops. A hop with no prefactor of its own takes that of r²SCAN's limiting one, and a form with no vibrations of its own takes the entropy of r²SCAN's lowest. The walk's count of parallel paths can be threefold off. The temperatures stand for a working chip, an accelerated test and the hottest step in making its wiring, at zero pressure. The current's force isn't calculated here. Lengths are in Å, volumes in Å³, charges in e and moments in μB. Bader charges are rough, and are left out where the program found their basins unstable.", "search": {"about": "The potential tried the extra atom's hops, alone and in exchange with a neighbour. The defect could have at most two further misplaced atoms or empty sites, within about 5 Å, and no deeper than 1.6 Å. That width left out its displaced neighbours. A second search, from another seed, went on from the first. It sought no saddle over 7 eV. r²SCAN screened the likely hops by single points, and refined the lowest routes by climbing-image elastic bands.", "on the potential": {"forms": 25, "elastic bands": 964}, "in r²SCAN": {"single points": 37, "relaxations": 12, "elastic bands": 16}}, "supercell": [[10.941, -7.189, 0.0], [10.941, 7.189, 0.0], [0.0, 0.0, 26.0]], "top layers of the clean face, in r²SCAN": {"Si": {"mean Bader charge": -0.36}}, "forms, with energies over each method's lowest": [{"form": 1, "energy, eV": {"r²SCAN": 0.0, "PBEsol": 0.0, "RPBE": 0.0}, "in r²SCAN": {"parts": [{"part": "Si adatom", "height over the top": 1.6, "straight beneath": "no atom", "neighbours": {"Si": "1 at 2.40, 1 at 2.42, 1 at 2.44"}, "Bader charge": 0.28}], "structure": {"elements, in order": "Si20La15Si41La10", "positions": [[4.3764, 1.552, 7.1868], [15.3174, -3.4127, 7.8976], [13.1292, -2.3755, 8.229], [13.1292, -0.1512, 8.9397], [8.7528, 1.552, 7.1868], [8.7528, 3.7763, 7.8976], [17.5056, -2.3755, 8.229], [17.5056, -0.1512, 8.9397], [13.1292, 1.552, 7.1868], [13.1292, 3.7763, 7.8976], [10.941, 4.8135, 8.229], [10.941, 7.0378, 8.9397], [17.5056, 1.552, 7.1868], [6.5646, -3.4127, 7.8976], [4.3764, -2.3755, 8.229], [4.3764, -0.1512, 8.9397], [10.941, -5.637, 7.1868], [10.941, -3.4127, 7.8976], [8.7528, -2.3755, 8.229], [8.7528, -0.1512, 8.9397], [15.3174, -0.5973, 6.5], [13.1292, -5.1909, 9.6265], [15.3174, -1.9294, 10.6687], [19.6938, -0.5973, 6.5], [6.5646, 1.9981, 9.6265], [8.7528, 5.2596, 10.6687], [2.1882, -0.5973, 6.5], [10.941, 1.9981, 9.6265], [13.1292, 5.2596, 10.6687], [6.5646, -0.5973, 6.5], [15.3174, 1.9981, 9.6265], [6.5646, -1.9294, 10.6687], [10.941, -0.5973, 6.5], [8.7528, -5.1909, 9.6265], [10.941, -1.9294, 10.6687], [4.3786, 0.2797, 11.3082], [4.3858, 2.497, 12.0593], [13.1414, -3.6902, 12.4176], [13.1399, -1.4575, 13.0325], [13.185, -1.0711, 15.422], [4.3578, 1.1566, 15.92], [13.1275, -5.2576, 16.6944], [8.7415, 0.2686, 11.3178], [8.7422, 2.499, 12.0365], [6.5668, 3.4987, 12.4262], [17.4967, -1.4578, 13.0373], [17.5655, -1.1078, 15.4666], [8.6602, 1.1879, 15.9605], [6.4852, 1.9139, 16.7662], [15.4735, -0.472, 16.6847], [13.1429, 0.2904, 11.3027], [13.1382, 2.5004, 12.0658], [10.9362, 3.5076, 12.3793], [10.9354, 5.7224, 13.0385], [10.9498, 6.1101, 15.4707], [13.1989, 1.166, 16.1265], [10.8726, 2.0685, 16.4415], [19.7452, -0.4692, 16.6613], [17.5038, 0.2878, 11.3101], [17.5083, 2.5073, 12.0621], [15.326, 3.5061, 12.4139], [4.3812, -1.4633, 13.0543], [4.3223, -1.1128, 15.4929], [17.5366, 1.1561, 15.9056], [15.459, 1.9274, 16.7769], [2.1627, -0.4622, 16.6662], [10.9397, -6.899, 11.3022], [10.9422, -4.6772, 12.0626], [8.7512, -3.6748, 12.4249], [8.7709, -1.4585, 13.1072], [8.6989, -1.0768, 15.5955], [10.9431, -6.0071, 15.9286], [8.769, -5.2625, 16.7013], [6.4301, -0.4773, 16.6841], [12.0076, 0.9267, 18.2452], [10.9887, -0.4004, 16.5249], [2.1885, 0.6923, 13.6413], [15.337, -3.1918, 14.9351], [6.57, 0.6935, 13.6715], [8.7859, 3.9876, 14.8805], [10.9628, 0.7126, 13.6018], [13.0867, 3.9955, 14.8889], [15.3101, 0.7097, 13.6757], [6.5636, -3.181, 14.9306], [19.6867, 0.6969, 13.643], [10.9482, -3.1796, 14.8915]]}}}, {"form": 2, "energy, eV": {"r²SCAN": 0.48, "PBEsol": 0.65, "RPBE": 0.59}, "in r²SCAN": {"parts": [{"part": "Si adatom", "height over the top": 0.27, "straight beneath": "no atom", "neighbours": {"Si": "1 at 2.22, 1 at 2.30, 1 at 2.31"}}], "other atoms far off any site, with that distance": [["Si", 1.44], ["Si", 0.83], ["Si", 0.82], ["Si", 0.71], ["Si", 0.71]]}}, {"form": 3, "energy, eV": {"r²SCAN": 0.49, "PBEsol": 0.63, "RPBE": 0.51}, "in r²SCAN": {"parts": [{"part": "Si adatom", "height over the top": 0.69, "straight beneath": "no atom", "neighbours": {"Si": "1 at 2.23, 1 at 2.28, 1 at 2.31"}}], "dumbbell": "Si and Si share Si's site, 2.23 Å apart.", "other atoms far off any site, with that distance": [["Si", 1.01], ["Si", 0.71], ["Si", 0.66]]}}, {"form": 4, "energy, eV": {"r²SCAN": 0.49, "PBEsol": 0.32, "RPBE": 0.44}, "in r²SCAN": {"parts": [{"part": "Si adatom", "height over the top": 1.47, "straight beneath": "La, 4.4 down", "neighbours": {"Si": "1 at 2.36, 1 at 2.45, 2 at 2.60"}}], "other atoms far off any site, with that distance": [["Si", 0.63]]}}, {"form": 5, "energy, eV": {"r²SCAN": 0.56, "PBEsol": 0.73, "RPBE": 0.62}, "in r²SCAN": {"parts": [{"part": "Si adatom", "height over the top": 0.65, "straight beneath": "no atom", "neighbours": {"Si": "1 at 2.23, 1 at 2.28, 1 at 2.31"}}], "other atoms far off any site, with that distance": [["Si", 0.96], ["Si", 0.91], ["Si", 0.79], ["Si", 0.67]]}}, {"form": 6, "energy, eV": {"r²SCAN": 0.61, "PBEsol": 0.43, "RPBE": 0.57}, "in r²SCAN": {"parts": [{"part": "Si adatom", "height over the top": 0.73, "straight beneath": "Si, 9.1 down", "neighbours": {"Si": "1 at 2.38, 2 at 2.53"}}]}}, {"form": 7, "energy, eV": {"r²SCAN": 0.75, "PBEsol": 0.45, "RPBE": 0.69}, "in r²SCAN": {"parts": [{"part": "Si adatom", "height over the top": 0.69, "straight beneath": "no atom", "neighbours": {"Si": "1 at 2.38, 1 at 2.47, 2 at 3.40", "La": "2 at 3.32"}}]}}], "hops, with energies likewise": [{"hop": 1, "from form": 1, "to form": 1, "moves": ["Si goes 2.24 Å"], "saddle, eV": {"r²SCAN": 0.41, "RPBE": 0.32}, "r²SCAN Vineyard prefactor from form 1, THz": 95.0}, {"hop": 2, "from form": 1, "to form": 4, "moves": ["Si goes 1.08 Å"], "saddle, eV": {"r²SCAN": 0.51, "PBEsol": 0.35, "RPBE": 0.45}, "r²SCAN Vineyard prefactor from form 1, THz": 11.0}, {"hop": 3, "from form": 1, "to form": 1, "moves": ["Si goes 2.13 Å"], "saddle, eV": {"r²SCAN": 0.55, "PBEsol": 0.44, "RPBE": 0.49}, "r²SCAN Vineyard prefactor from form 1, THz": 19.0}, {"hop": 4, "from form": 5, "to form": 3, "moves": ["Si goes 1.07 Å, from off the sites to Si's site", "Si goes 0.98 Å"], "saddle, eV": {"r²SCAN": 0.57, "PBEsol": 0.69, "RPBE": 0.61}}, {"hop": 5, "from form": 7, "to form": 6, "moves": ["Si goes 0.87 Å", "Si swings aside and back"], "saddle, eV": {"r²SCAN": 0.75, "PBEsol": 0.42, "RPBE": 0.66}}, {"hop": 6, "from form": 2, "to form": 3, "moves": ["Si goes 1.15 Å, from off the sites to Si's site", "Si goes 1.2 Å"], "saddle, eV": {"r²SCAN": 0.73, "PBEsol": 0.79, "RPBE": 0.78}}, {"hop": 7, "from form": 3, "to form": 6, "moves": ["Si goes 2.38 Å, from Si's site to off the sites", "Si goes 1.84 Å, from off the sites to Si's site", "Si goes 1.02 Å, from off the sites to Si's site"], "saddle, eV": {"r²SCAN": 0.94, "PBEsol": 0.95, "RPBE": 0.93}, "r²SCAN Vineyard prefactor from form 1, THz": 9.8}, {"hop": 8, "from form": 6, "to form": 3, "moves": ["Si goes 2.66 Å", "Si goes 1.14 Å, from Si's site to off the sites"], "saddle, eV": {"r²SCAN": 1.15, "PBEsol": 0.92, "RPBE": 1.05}, "r²SCAN Vineyard prefactor from form 1, THz": 46.0, "note": "To within 0.15 Å, its saddle is also that of hop 9, and they share its rate in the diffusion."}, {"hop": 9, "from form": 7, "to form": 3, "moves": ["Si goes 1.82 Å", "Si goes 1.6 Å, from Si's site to off the sites"], "saddle, eV": {"r²SCAN": 1.15, "PBEsol": 0.92, "RPBE": 1.05}, "r²SCAN Vineyard prefactor from form 1, THz": 46.0, "note": "To within 0.15 Å, its saddle is also that of hop 8, and they share its rate in the diffusion."}, {"hop": 10, "from form": 6, "to form": 3, "moves": ["Si goes 2.55 Å, from off the sites to Si's site", "Si goes 1.72 Å, from Si's site to off the sites", "Si goes 1.19 Å, from Si's site to off the sites"], "saddle, eV": {"r²SCAN": 1.12, "PBEsol": 1.15, "RPBE": 1.1}, "r²SCAN Vineyard prefactor from form 1, THz": 8.2}], "directions": {"along [010]": {"the hops in one period of r²SCAN's route, each in some orientation and sense": [2, 2, 1], "limiting hop": {"r²SCAN": 2, "PBEsol": 2, "RPBE": 2}, "migration barrier, eV": {"r²SCAN": 0.51, "PBEsol": 0.35, "RPBE": 0.45, "spread": "0.16 eV, or 37% of their mean size"}, "activation energy, with its formation, eV": {"r²SCAN": 0.77, "PBEsol": 0.64, "RPBE": 0.63, "spread": "0.14 eV, or 21% of their mean size"}, "rates": {"r²SCAN unstable mode, i THz": 2.7, "r²SCAN Vineyard prefactor from form 1, in the fixed cell, THz": 11.0, "log10 of the passages over one such saddle each way, per second, over the number of defects in the lowest form": {"100 °C": {"r²SCAN": 6.2, "PBEsol": 8.4, "RPBE": 7.0, "spread": 2.2}, "300 °C": {"r²SCAN": 8.6, "PBEsol": 10.0, "RPBE": 9.1, "spread": 1.4}, "400 °C": {"r²SCAN": 9.2, "PBEsol": 10.5, "RPBE": 9.7, "spread": 1.3}}}, "log10 of the defect's own diffusion coefficient at 300 °C, in cm²/s": {"r²SCAN": -6.4, "PBEsol": -5.1, "RPBE": -5.8}, "log10 of δD, in cm³/s": {"100 °C": {"r²SCAN": -20.4, "PBEsol": -19.4, "RPBE": -18.4, "spread": 2.0}, "300 °C": {"r²SCAN": -16.6, "PBEsol": -16.1, "RPBE": -15.3, "spread": 1.3}, "400 °C": {"r²SCAN": -15.6, "PBEsol": -15.2, "RPBE": -14.5, "spread": 1.1}}, "limiting saddle, in r²SCAN": {"moving atoms": [{"element": "Si", "off the straight line": 0.02, "neighbours": {"Si": "1 at 2.36, 1 at 2.42, 1 at 2.48, 1 at 2.95"}, "Bader charge": 0.23}], "structure": {"elements, in order": "Si20La15Si41La10", "positions": [[4.3764, 1.552, 7.1868], [15.3174, -3.4127, 7.8976], [13.1292, -2.3755, 8.229], [13.1292, -0.1512, 8.9397], [8.7528, 1.552, 7.1868], [8.7528, 3.7763, 7.8976], [17.5056, -2.3755, 8.229], [17.5056, -0.1512, 8.9397], [13.1292, 1.552, 7.1868], [13.1292, 3.7763, 7.8976], [10.941, 4.8135, 8.229], [10.941, 7.0378, 8.9397], [17.5056, 1.552, 7.1868], [6.5646, -3.4127, 7.8976], [4.3764, -2.3755, 8.229], [4.3764, -0.1512, 8.9397], [10.941, -5.637, 7.1868], [10.941, -3.4127, 7.8976], [8.7528, -2.3755, 8.229], [8.7528, -0.1512, 8.9397], [15.3174, -0.5973, 6.5], [13.1292, -5.1909, 9.6265], [15.3174, -1.9294, 10.6687], [19.6938, -0.5973, 6.5], [6.5646, 1.9981, 9.6265], [8.7528, 5.2596, 10.6687], [2.1882, -0.5973, 6.5], [10.941, 1.9981, 9.6265], [13.1292, 5.2596, 10.6687], [6.5646, -0.5973, 6.5], [15.3174, 1.9981, 9.6265], [6.5646, -1.9294, 10.6687], [10.941, -0.5973, 6.5], [8.7528, -5.1909, 9.6265], [10.941, -1.9294, 10.6687], [4.3794, 0.2877, 11.2996], [4.3795, 2.4994, 12.0687], [13.1324, -3.6854, 12.4053], [13.1192, -1.4553, 13.0467], [13.1384, -1.0513, 15.4218], [4.3997, 1.1931, 15.9968], [13.1225, -5.2168, 16.6241], [8.7518, 0.2834, 11.3077], [8.7542, 2.4965, 12.0739], [6.5565, 3.5146, 12.4162], [17.4917, -1.4428, 13.0325], [17.5038, -1.0456, 15.4609], [8.9359, 1.1624, 16.3086], [6.6403, 1.983, 16.5618], [15.3868, -0.4233, 16.6576], [13.1305, 0.2903, 11.3023], [13.127, 2.4976, 12.0836], [10.939, 3.5127, 12.3881], [10.9385, 5.7277, 13.0438], [10.9434, 6.118, 15.4593], [12.9225, 1.1326, 16.3267], [10.9131, 2.4941, 16.3567], [19.7048, -0.4354, 16.65], [17.5025, 0.291, 11.3037], [17.5091, 2.5058, 12.0702], [15.3293, 3.5188, 12.4134], [4.39, -1.4427, 13.0341], [4.3779, -1.0485, 15.4641], [17.4853, 1.1998, 15.9795], [15.2574, 1.9734, 16.5861], [2.1796, -0.4318, 16.6485], [10.9401, -6.9164, 11.2926], [10.9408, -4.7025, 12.0286], [8.7548, -3.6785, 12.4122], [8.7734, -1.4508, 13.0711], [8.7682, -1.02, 15.4736], [10.9387, -6.0189, 15.9592], [8.7586, -5.2224, 16.6377], [6.4748, -0.416, 16.6761], [11.2405, 0.881, 18.1352], [10.9584, -0.9098, 16.6173], [2.1945, 0.6971, 13.6272], [15.337, -3.19, 14.9502], [6.5789, 0.6994, 13.6436], [8.7284, 4.0243, 14.8956], [10.9467, 0.7032, 13.6615], [13.1469, 4.0227, 14.9027], [15.3038, 0.7081, 13.6375], [6.5616, -3.1714, 14.9538], [19.6854, 0.7021, 13.6287], [10.9513, -3.2433, 14.8586]]}}}, "across [010]": {"the hops in one period of r²SCAN's route, each in some orientation and sense": [8, 7], "limiting hop": {"r²SCAN": 8, "PBEsol": 7, "RPBE": 8}, "migration barrier, eV": {"r²SCAN": 1.15, "PBEsol": 0.95, "RPBE": 1.05, "spread": "0.20 eV, or 19% of their mean size"}, "form 1 isn't on this route, whose barrier from its own lowest form is, in eV": {"r²SCAN": 0.66, "PBEsol": 0.52, "RPBE": 0.54}, "activation energy, with its formation, eV": {"r²SCAN": 1.41, "PBEsol": 1.24, "RPBE": 1.22, "spread": "0.18 eV, or 14% of their mean size"}, "rates": {"r²SCAN unstable mode, i THz": 4.0, "r²SCAN Vineyard prefactor from form 1, in the fixed cell, THz": 46.0, "prefactor in a method with another limiting hop or lowest form, from r²SCAN's vibrations of those, as used, THz": {"PBEsol": 9.8}, "log10 of the passages over one such saddle each way, per second, over the number of defects in the lowest form": {"100 °C": {"r²SCAN": -1.8, "PBEsol": 0.2, "RPBE": -0.5, "spread": 2.0}, "300 °C": {"r²SCAN": 3.6, "PBEsol": 4.7, "RPBE": 4.5, "spread": 1.1}, "400 °C": {"r²SCAN": 5.1, "PBEsol": 5.9, "RPBE": 5.8, "spread": 0.8}}}, "log10 of the defect's own diffusion coefficient at 300 °C, in cm²/s": {"r²SCAN": -10.7, "PBEsol": -9.7, "RPBE": -10.0}, "log10 of δD, in cm³/s": {"100 °C": {"r²SCAN": -27.6, "PBEsol": -26.6, "RPBE": -25.1, "spread": 2.5}, "300 °C": {"r²SCAN": -21.0, "PBEsol": -20.7, "RPBE": -19.5, "spread": 1.5}, "400 °C": {"r²SCAN": -19.2, "PBEsol": -19.0, "RPBE": -17.9, "spread": 1.3}}, "limiting saddle, in r²SCAN": {"moving atoms": [{"element": "Si", "off the straight line": 0.47, "neighbours": {"Si": "1 at 2.29, 1 at 2.94, 1 at 3.04", "La": "1 at 3.06"}, "Bader charge": 0.06}, {"element": "Si", "off the straight line": 0.33, "neighbours": {"Si": "1 at 2.29, 2 at 2.33, 1 at 2.55"}, "Bader charge": -0.49}], "structure": {"elements, in order": "Si20La15Si41La10", "positions": [[4.3764, 1.552, 7.1868], [15.3174, -3.4127, 7.8976], [13.1292, -2.3755, 8.229], [13.1292, -0.1512, 8.9397], [8.7528, 1.552, 7.1868], [8.7528, 3.7763, 7.8976], [17.5056, -2.3755, 8.229], [17.5056, -0.1512, 8.9397], [13.1292, 1.552, 7.1868], [13.1292, 3.7763, 7.8976], [10.941, 4.8135, 8.229], [10.941, 7.0378, 8.9397], [17.5056, 1.552, 7.1868], [6.5646, -3.4127, 7.8976], [4.3764, -2.3755, 8.229], [4.3764, -0.1512, 8.9397], [10.941, -5.637, 7.1868], [10.941, -3.4127, 7.8976], [8.7528, -2.3755, 8.229], [8.7528, -0.1512, 8.9397], [15.3174, -0.5973, 6.5], [13.1292, -5.1909, 9.6265], [15.3174, -1.9294, 10.6687], [19.6938, -0.5973, 6.5], [6.5646, 1.9981, 9.6265], [8.7528, 5.2596, 10.6687], [2.1882, -0.5973, 6.5], [10.941, 1.9981, 9.6265], [13.1292, 5.2596, 10.6687], [6.5646, -0.5973, 6.5], [15.3174, 1.9981, 9.6265], [6.5646, -1.9294, 10.6687], [10.941, -0.5973, 6.5], [8.7528, -5.1909, 9.6265], [10.941, -1.9294, 10.6687], [4.3809, 0.285, 11.3185], [4.3835, 2.5071, 12.0629], [13.1266, -3.6814, 12.4009], [13.1211, -1.4806, 13.1262], [4.638, 1.1527, 15.9617], [13.4439, -5.4906, 16.7219], [10.8665, -0.4141, 16.692], [8.7488, 0.2905, 11.2981], [8.7691, 2.5114, 12.0562], [6.5811, 3.5104, 12.4213], [17.5147, -1.4623, 13.0724], [17.4937, -1.1159, 15.5119], [8.7607, 1.1967, 15.8828], [6.6988, 1.8211, 16.9629], [15.2954, -0.5108, 16.6752], [13.1366, 0.2603, 11.3143], [13.128, 2.4917, 12.052], [10.9476, 3.5139, 12.4131], [10.9647, 5.7428, 13.0814], [10.9403, 6.2237, 15.5111], [13.1317, 1.1368, 15.9091], [10.9468, 1.9836, 16.5806], [19.6757, -0.4118, 16.6776], [17.5072, 0.272, 11.3153], [17.4908, 2.4897, 12.0532], [15.3135, 3.4979, 12.4305], [4.3844, -1.4627, 13.0665], [4.4002, -1.1083, 15.4986], [17.4814, 1.1521, 15.9328], [15.2838, 1.8754, 16.744], [2.1523, -0.6117, 16.6528], [10.9515, -6.918, 11.3145], [10.928, -4.696, 12.0255], [8.7257, -3.6907, 12.3902], [8.7207, -1.4543, 13.0132], [8.7781, -1.0728, 15.459], [10.9948, -5.8578, 16.0963], [8.6876, -5.2156, 16.6594], [6.6217, -0.5474, 16.6617], [12.4787, -3.5104, 17.3298], [13.0597, -1.1716, 15.6396], [2.1999, 0.7072, 13.6691], [15.2623, -3.1844, 14.917], [6.5895, 0.7207, 13.6593], [8.8294, 4.0501, 14.9141], [10.9391, 0.6904, 13.6191], [13.1014, 3.9901, 14.905], [15.3127, 0.6757, 13.655], [6.5888, -3.1966, 14.9269], [19.7149, 0.7053, 13.6562], [10.8545, -3.1644, 14.7631]]}}}}, "for reference, copper's adatom on (111), calculated alike": {"migration barrier, eV": {"r²SCAN": 0.05, "PBEsol": 0.05, "RPBE": 0.05}, "activation energy, with its formation, eV": {"r²SCAN": 0.94, "PBEsol": 0.99, "RPBE": 0.75}}, "doubts": ["Some of these results are doubtful; see the notes after them."], "notes_on_the_results": {"doubts": ["The potential's search left paths untried or unsettled that might be lower.", "In r²SCAN the Si vacancy on (101) forms for under 0.15 eV, so in equilibrium this face wouldn't stay in this form."]}, "run_times": ["r²SCAN relaxation of the crystal, and its stresses in each functional, in the DFT code (6 atoms): 198 s on 16 vCPUs (AMD EPYC).", "r²SCAN relaxation of the clean face in the DFT code (17 atoms): 10 s on 16 vCPUs (AMD EPYC 9R45).", "r²SCAN relaxation, 20 runs (85 to 86 atoms): 9 to 18 s each on one H100.", "r²SCAN single point, with a search for lower electronic states, in the DFT code, 18 runs (85 to 86 atoms): 18 to 26 s each on one H100.", "PBEsol single point, with a search for lower electronic states, in the DFT code, 18 runs (85 to 86 atoms): 14 to 21 s each on one H100.", "RPBE single point, with a search for lower electronic states, in the DFT code, 18 runs (85 to 86 atoms): 15 to 28 s each on one H100.", "r²SCAN vibrations in the DFT code (85 atoms): 56 s on one H100.", "search for forms and paths on a learned potential (86 atoms): 4,948 s on 16 vCPUs (Intel Xeon).", "r²SCAN single points on proposed structures in the DFT code, 8 runs (86 atoms): 9 to 19 s each on one H100.", "r²SCAN climbing-image elastic band in the DFT code, 7 runs (86 atoms): 797 to 2,231 s each on 16 vCPUs (Intel Xeon).", "r²SCAN climbing-image elastic band in the DFT code, 20 runs (86 atoms): 22 to 64 s each on one H100.", "r²SCAN vibrations, for some of the atoms, in the DFT code, 18 runs (86 atoms): 77 to 99 s each on one H100.", "search for forms and paths on a learned potential (86 atoms): 2,904 s on 32 vCPUs (Intel Xeon).", "r²SCAN relaxation (86 atoms): 61 s on 16 vCPUs (AMD EPYC)."]}